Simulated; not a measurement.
{"formula": "Ti2AuN", "space_group": "P6_3/mmc", "property": "Bader charges", "method": {"name": "r²SCAN, with Bader's analysis of the density", "program": "our DFT code", "known_error": "In our tests on over 100 crystals, our DFT code's and VASP's mean charges of an element differed by 0.01 e in the median, and by about 0.3 e at most, in perchlorates, where our DFT code's match a calculation with all the electrons."}, "notes": ["A Bader charge is not an oxidation state: in a salt it's usually smaller, and in an alloy it also counts how the atoms share the space.", "Our own script averages the atoms' charges, and gives any maximum of the density on a bond between two like atoms of a non-metal or metalloid to those atoms.", "Electrons between the atoms, as in an electride, count as an atom's unless the density has a maximum there.", "The values leave out spin–orbit coupling."], "caution": "The crystal's structure or ground state is in some doubt; see the notes after the results.", "values": {"mean_charges_e": {"Ti": 1.56, "Au": -1.2, "N": -1.92}, "mean_basin_volumes_Å3": {"Ti": 9.4, "Au": 23.2, "N": 11.4}}, "structure": {"cell": {"a": 3.024, "c": 13.473}, "sites": [["Ti", "4f", "1/3", "2/3", 0.5837], ["Au", "2c", "1/3", "2/3", 0.25], ["N", "2a", 0, 0, 0]], "relaxed_in": "r²SCAN", "starting_structure": "a calculated one, made by putting other elements into a structure from the Materials Project or the Crystallography Open Database and relaxing it with the learned potential PET-OMat"}, "ground_state": {"method": "r²SCAN", "program": "our DFT code", "energy_above_hull_meV_per_atom": 38, "magnetic_order": "none"}, "notes_on_the_results": {"notes": ["The remaining notes are on the crystal's structure and ground state.", "The crystal lies 38 meV per atom above another structure of this formula, one from Alexandria in space group Cmcm."]}, "run_times": {"this_property": ["Our DFT code, r²SCAN single point with Bader charges (8 atoms, 1,024 k-points): 27 s on 4 vCPUs (Intel Xeon)."]}}